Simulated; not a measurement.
{"conductor": "Ir (fcc)", "fault": "extrinsic stacking fault on (1 1 1), with the vector 1/6[1 1 -2] on each of two planes", "series": ["Planar faults in Ir (fcc)", "The extrinsic stacking fault on (1 1 1), with the vector 1/6[1 1 -2] on each of two planes, in fcc conductors"], "method_of_the_energies": "Plane-wave PAW DFT in our DFT code, at 0 K, without vibrations or spin–orbit coupling. The periodic cell has 20 atoms, and two faults about 22 Å apart, which an inversion makes alike. r²SCAN relaxed its atoms (to 0.015 eV/Å, on a coarser mesh, and without the program's test for saddles) and its third vector. The energies are single points on a mesh of 1,852 k-points in the whole zone, in 2 layers along the normal, with a Gaussian smearing of 0.15 eV extrapolated to none, and with the search for lower electronic states on. Those in PBEsol and RPBE are on r²SCAN's structures, scaled evenly to each method's own bulk volume. The plane waves fade out smoothly around 570 eV in r²SCAN, 450 eV in PBEsol and 450 eV in RPBE. The fault's energy is the excess over the perfect crystal, on the same k-points in the plane, so that much of their error cancels.", "method_of_the_resistance": "Landauer transmission at zero bias between two semi-infinite perfect crystals, from plane-wave PAW DFT in our DFT code, in r²SCAN, PBEsol, LAK (the meta-GGA of Lebeda, Aschebrock and Kümmel) and PBEsol+SOC (with spin–orbit coupling), all on one structure. The junction's potential comes from a slab of 25 atoms, with about 15 Å or more of each crystal, k-points that span 38 Å or more, a Gaussian smearing of 0.1 eV and no search for lower electronic states. The program then solved that slab again with Fermi–Dirac occupations at 300 K, on k-points that it chose for an error of 2% in the resistance (1444 inequivalent ones in r²SCAN, where the table of runs counts the first run's). Each crystal's potential comes from a bulk run of its own. The plane waves fade out smoothly around 570 eV in r²SCAN, 330 eV in PBEsol, 570 eV in LAK and 330 eV in PBEsol+SOC. The conductance per area, G, is averaged over the electrons' energies at 300 K, with the atoms at rest, and is summed over 4,573 inequivalent k-points in r²SCAN, which the program refined. With G₁ and G₂ the perfect crystals' ballistic conductances, the specific resistance is 1/G − (1/G₁ + 1/G₂)/2, a formula that takes the arriving electrons' directions to be randomised. 1 fΩ m² is 10⁻¹⁵ Ω m². The junction is one fault of the periodic cell, cut midway to the next on each side, and not relaxed again.", "structure_found_by": "The crystal above each of two neighbouring planes was moved by the vector. r²SCAN relaxed that from a shaken start, in its smallest repeat. So it's the sharp fault, with no search for a wider or rebuilt one.", "tests": "For four faults in Cu, Ru and NiAl, a cell about 1.5 times as long, on finer meshes, changed the energy by under 1% and the resistance by under 3%. On 15 ordered grain boundaries in 11 conductors, 25 Å of each crystal in the slab changed the resistance by at most 0.5%. As a second code, SIESTA with TBtrans repeated 21 of our smaller general boundaries and faults in PBEsol, on the same structures and by the same formula. Of those, 9 had guests, and all were drawn at random. Our DFT code's whole resistance differed from SIESTA's by a median 0.9%, and by at most 19%.", "lab_check": "This method missed its lab check. Aluminium's coherent twin resisted 9 times as much as in its one measurement, in each of two programs. Stacking faults in Al and Au differed from uncertain measurements by a factor of 1.5 on average. These energies haven't been compared with measurements.", "geometry": {"r²SCAN_lattice_constants_A": [3.845, 3.845, 3.845], "further_slide_as_it_relaxed_A": 0.0}, "energy_J_m2": {"r²SCAN": 0.409, "PBEsol": 0.366, "RPBE": 0.337}, "resistance": {"r²SCAN": {"specific_resistance_fOhm_m2": 0.107, "conductance_per_fOhm_m2": 1.577, "perfect_crystal's_ballistic_conductance_per_fOhm_m2": 1.9, "percent_of_channels_reflected": 16.9, "program's_estimate_of_the_k_sum's_error_in_the_conductance_percent": 0.4}, "PBEsol": {"specific_resistance_fOhm_m2": 0.106, "conductance_per_fOhm_m2": 1.594, "perfect_crystal's_ballistic_conductance_per_fOhm_m2": 1.92, "percent_of_channels_reflected": 16.8, "program's_estimate_of_the_k_sum's_error_in_the_conductance_percent": 0.5}, "LAK": {"specific_resistance_fOhm_m2": 0.111, "conductance_per_fOhm_m2": 1.543, "perfect_crystal's_ballistic_conductance_per_fOhm_m2": 1.86, "percent_of_channels_reflected": 17.1, "program's_estimate_of_the_k_sum's_error_in_the_conductance_percent": 0.4}, "PBEsol+SOC": {"specific_resistance_fOhm_m2": 0.177, "conductance_per_fOhm_m2": 1.373, "perfect_crystal's_ballistic_conductance_per_fOhm_m2": 1.82, "percent_of_channels_reflected": 24.4, "program's_estimate_of_the_k_sum's_error_in_the_conductance_percent": 1.1}}, "its_range_across_methods_as_percent_of_their_mean": 57.4, "resistivity_that_one_such_fault_across_a_line_every_10_nm_would_add_uOhm_cm": {"r²SCAN": 1.07, "PBEsol": 1.06, "LAK": 1.11, "PBEsol+SOC": 1.77}, "copper_by_the_same_methods": {"of": "the same fault", "specific_resistance_fOhm_m2": {"r²SCAN": 0.0333, "PBEsol": 0.0359, "LAK": 0.0344}, "this_one's_over_that": {"r²SCAN": 3.2, "PBEsol": 3.0, "LAK": 3.2}}, "the_fault": {"about": "In r²SCAN, against the perfect crystal with as many atoms. An atom is disturbed if its dozen or so nearest neighbours lie, as a root mean square, over 0.27 Å from their places on either side.", "repeat's_area_A2": 6.4, "excess_volume_A3_per_A2": 0.01, "disturbed_atoms_per_nm2": 46.9, "thickness_of_their_layer_A": 4.4, "change_in_pairs_within_3.28_A_per_nm2": {"Ir–Ir": 0.0}, "shortest_distances_A": {"Ir–Ir": {"here": 2.71, "in_the_bulk": 2.72}}, "roomiest_hole's_distance_to_its_atoms_A": {"here": 1.93, "in_the_bulk": 1.92}}, "structure": {"repeat_in_the_plane_A": [[2.7188, 0.0, 0.0], [1.3594, 2.3546, 0.0]], "lower_crystal": {"fills_the_heights_below_A": -1.11, "vectors_A": [[-1.3594, -2.3546, 0.0], [1.3594, -2.3546, 0.0], [0.0, -1.5697, 2.2199]], "atoms_A": [["Ir", 0.0, 0.0, 0.0]]}, "atoms_between_A": [["Ir", 0.0, 0.0, 0.0], ["Ir", 1.359, 0.785, 2.22], ["Ir", 2.718, 1.569, 4.443], ["Ir", -0.001, -0.001, 6.652], ["Ir", 1.357, 0.783, 8.886], ["Ir", -0.004, -0.003, 11.103], ["Ir", 2.714, 1.567, 13.32], ["Ir", 1.354, 2.35, 15.555], ["Ir", 1.354, 0.781, 17.763], ["Ir", 2.714, 1.566, 19.986], ["Ir", 1.354, 2.351, 22.206]], "upper_crystal": {"fills_the_heights_above_A": 23.316, "vectors_A": [[-1.3594, -2.3546, 0.0], [1.3594, -2.3546, 0.0], [0.0, -1.5697, 2.2199]], "atoms_A": [["Ir", -0.005, -0.003, 22.206]]}}, "run_times": ["r²SCAN relaxation of the bulk, in our DFT code (1 atoms): 6 s on 16 vCPUs (AMD EPYC).", "r²SCAN relaxation of the faulted cell, in our DFT code (20 atoms): 10 s on one H200.", "r²SCAN single points of the grains' perfect crystals, in our DFT code, 2 runs (1 atoms): 8 to 31 s each on one H200.", "r²SCAN single point of the bicrystal, in our DFT code (20 atoms): 29 s on one H200.", "PBEsol relaxation of the bulk, in our DFT code (1 atoms): 6 s on 16 vCPUs (AMD EPYC).", "PBEsol single point of the bicrystal, in our DFT code (20 atoms): 18 s on one H200.", "PBEsol single points of the grains' perfect crystals, in our DFT code (1 atoms): 19 s on one H100.", "RPBE relaxation of the bulk, in our DFT code (1 atoms): 9 s on 16 vCPUs (AMD EPYC).", "RPBE single point of the bicrystal, in our DFT code (20 atoms): 27 s on one H200.", "RPBE single points of the grains' perfect crystals, in our DFT code (1 atoms): 19 s on one H200.", "r²SCAN transmission in our DFT code (25 atoms): 101 s on one H200.", "PBEsol transmission in our DFT code (25 atoms): 69 s on one H200.", "LAK transmission in our DFT code (25 atoms): 123 s on one H200.", "PBEsol+SOC transmission in our DFT code (25 atoms): 226 s on one H200."]}